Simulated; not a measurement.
{"formula": "Ca3CdSe4", "space_group": "P4/mmm", "property": "electric field gradients and quadrupole couplings", "method": {"name": "r²SCAN+rVV10", "program": "dft", "known_error": "In our tests on 74 crystals, 83 quadrupole couplings of various elements lay typically 10% from the measured ones, and within 25% four times in five, though small ones can be far off."}, "notes": ["The gradients are for atoms at rest. Vzz is the tensor's principal value of largest size. A coupling is the size of eQVzz/h, for the isotope's tabulated quadrupole moment Q (Stone, IAEA, INDC(NDS)-0833, 2021). A site's number counts its element's sites in the structure's order.", "The remaining notes are on the crystal's structure and ground state.", "The gap in r²SCAN+rVV10 is typically 20 to 30% too narrow, by our tests."], "values": {"sites": {"Ca1": {"Vzz_1e21_V_per_m2": 0.9, "asymmetry": 0.0, "Vzz_axis": "along c (towards a neighbouring Se)", "isotope": "43Ca", "quadrupole_coupling_size_MHz": 0.893, "highest_NQR_line_MHz": 0.191}, "Ca2": {"Vzz_1e21_V_per_m2": -0.046, "asymmetry": 0.0, "Vzz_axis": "along c (towards a neighbouring Se)", "isotope": "43Ca", "quadrupole_coupling_size_MHz": 0.046, "highest_NQR_line_MHz": 0.01}, "Cd": {"Vzz_1e21_V_per_m2": -2.05, "asymmetry": 0.0}, "Se1": {"Vzz_1e21_V_per_m2": 0.34, "asymmetry": 0.0}, "Se2": {"Vzz_1e21_V_per_m2": -17.4, "asymmetry": 0.0}, "Se3": {"Vzz_1e21_V_per_m2": 9.59, "asymmetry": 0.0}}}, "structure": {"cell": {"a": 4.138, "c": 11.686}, "sites": [["Ca", "1a", 0, 0, 0], ["Ca", "2h", 0.5, 0.5, 0.2538], ["Cd", "1b", 0, 0, 0.5], ["Se", "1c", 0.5, 0.5, 0], ["Se", "1d", 0.5, 0.5, 0.5], ["Se", "2g", 0, 0, 0.255]], "relaxed_in": "r²SCAN+rVV10", "starting_structure": "a calculated one from the Alexandria database"}, "ground_state": {"method": "r²SCAN+rVV10", "program": "dft", "energy_above_hull_meV_per_atom": 33, "magnetic_order": "none"}, "run_times": {"this_property": ["r²SCAN+rVV10 single point with electric field gradients (8 atoms, 196 k-points): 22 s on 4 vCPUs (Intel Xeon)."]}}